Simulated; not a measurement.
{"formula": "Ra2ZnMoO6", "space_group": "Fm-3m", "property": "band gap under pressure", "method": {"name": "r²SCAN, from cells of slightly less and more volume with the shape and atoms relaxed, at 0 K", "program": "dft", "known_error": "In our tests of r²SCAN on nine mostly stiff crystals without moments, the gap's dE/d ln V was on average 1.0 eV from the measured one and its dE/dP 7 meV per GPa, though a soft crystal's error per GPa can be many times that."}, "notes": ["The slopes leave out spin–orbit coupling, which can change them.", "The remaining notes are on the crystal's structure and ground state.", "Nearly all the compounds of Ra from which the hull is built are copies of like elements' compounds, so a missing competing phase is likelier than usual.", "The gap in r²SCAN is typically 20 to 30% too narrow, by our tests."], "caution": "Some of these results are doubtful; see the notes after them.", "values": {"gap_slope_with_pressure_meV_per_GPa": -5.5, "gap_slope_with_log_volume_eV": 0.74, "least_direct_gap_slope_with_log_volume_eV": -1.79, "hydrostatic_bulk_modulus_GPa": 133}, "structure": {"cell": {"a": 8.231}, "sites": [["Ra", "8c", 0.25, 0.25, 0.25], ["Zn", "4a", 0, 0, 0], ["Mo", "4b", 0.5, 0.5, 0.5], ["O", "24e", 0.2648, 0, 0]], "relaxed_in": "r²SCAN", "starting_structure": "a guess, made by putting other elements into another crystal's structure, with its cell estimated from like compounds, by learned potentials and a fit to DFT's volumes"}, "ground_state": {"method": "r²SCAN", "program": "dft", "energy_above_hull_meV_per_atom": 11, "band_gap_eV": 2.6, "band_gap_with_spin_orbit_eV": 2.58, "magnetic_order": "none"}, "notes_on_the_results": {"notes": ["With 2% less and more volume (steps of 0.02 in ln V), and the shape and atoms relaxed, the pressure changes by +2.80 and −2.54 GPa, which is a bulk modulus of 133 GPa.", "The r²SCAN gap changes by −16 meV when squeezed and by +13 meV when stretched, so dE/d ln V is 0.74 eV and dE/dP is −5.5 meV per GPa.", "The least direct gap changes by +37 meV when squeezed and by −35 meV when stretched, so its dE/d ln V is −1.79 eV and its dE/dP is 13.4 meV per GPa.", "A slope of under 1 eV in the volume is within the method's error, so even its sign is unsure."]}, "run_times": {"this_property": ["r²SCAN relaxation in a fixed cell, 3 runs (10 atoms, 7×7×7 k-mesh): from 11 s (2 steps) to 15 s (3 steps) on 4 vCPUs (AMD EPYC), summing to 37 s.", "r²SCAN single point with band energies, 3 runs (10 atoms, 4×4×4 k-mesh, bands at 25 k-points): 4 s each on 4 vCPUs (AMD EPYC), summing to 12 s.", "Together these used 3.3 vCPU-minutes."]}}